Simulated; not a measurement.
{"formula": "LaFe4P12", "space_group": "Im-3", "property": "surface energy and work function", "of": {"face": "(1 1 0)", "terminations": ["P, with 2 P at 0.28 Å beneath it as cut", "2 P, with Fe2P2 at 0.81 Å beneath it as cut"]}, "method": {"name": "r²SCAN on a slab", "program": "dft", "known_error": "In our r²SCAN tests, work functions were 0.2 eV too low on average and up to 0.7 (37 faces of 16 crystals), and five elements' mean surface energies within 21% of measurement; compounds' are untested."}, "notes": ["The slab has no spin, so any moment that Fe would take up at the face is left out.", "The surface stress is rough: in our test on one face of a metal, it went from 0.8 to 1.9 N/m with the mesh and the thickness.", "The cut breaks 9.3 Fe–P (2.25 Å), 7.0 La–P (3.00 Å), 4.6 La–Fe (3.38 Å) and 4.6 P–P (2.28 to 2.36 Å) bonds per nm², for the two new faces together.", "The slab's two sides differ, so its energy and stress are their means, and any pair of numbers is in the order of the terminations.", "The slab is bare and stoichiometric. A learned potential (PET-OMat) chose its cut and starting positions, from which r²SCAN relaxed it, with its middle held. A reconstruction may have been missed, and no other thickness was tried."], "structure": {"cell": {"a": 7.804}, "sites": [["La", "2a", 0, 0, 0], ["Fe", "8c", 0.25, 0.25, 0.25], ["P", "24g", 0, 0.1514, 0.3537]], "relaxed_in": "r²SCAN", "starting_structure": "a measured one from the Crystallography Open Database", "slab": {"atoms": 34, "thickness_A": 11.0, "surface_cell": {"a": 6.76, "b": 6.76, "gamma": 109.5}}}, "values": {"mean_surface_energy_J_per_m2": 1.61, "work_function_eV": [4.59, 4.9], "mean_tensile_surface_stress_averaged_over_directions_N_per_m": -0.3, "outer_atoms_move_out_from_slab_middle_A": [{"P": -0.3}, {"P": -0.18}]}, "ground_state": {"method": "r²SCAN", "program": "dft", "energy_above_hull_meV_per_atom": 0, "magnetic_order": "none"}, "notes_on_the_results": {"notes": ["The remaining notes are on the crystal's structure and ground state.", "The ground state's Fermi level lies about 1.0 eV below a gap of about 0.4 eV, with 1 hole between them for every 17 atoms."]}, "run_times": {"this_property": ["The learned potential PET-OMat, first guess at the structure, which DFT may not use (17 atoms): 9 s on 4 vCPUs (AMD EPYC).", "The learned potential PET-OMat, screening and relaxations of candidate slabs, 4 runs: from 50 s (at most 112 atoms, 1 face) to 2.8 min (at most 112 atoms, 7 faces) on 16 vCPUs, summing to 7.6 min.", "r²SCAN relaxation in a fixed cell, 4 runs (cell with vacuum): from 49 s (34 atoms, 36 k-points, 7 steps) to 3.0 min (68 atoms, 24 k-points, 8 steps) on 16 vCPUs (AMD EPYC), summing to 7.4 min.", "r²SCAN single point, 7 runs: from 33 s (51 atoms, 49 k-points, cell with vacuum) to 2.4 min (68 atoms, 40 k-points, cell with vacuum) on 16 vCPUs (AMD EPYC), summing to 7.9 min.", "Together these used 6.1 vCPU-hours.", "These runs were for 4 cuts of its faces together."]}}